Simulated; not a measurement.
{"material": "amorphous SiO₂/largely crystalline HfO₂ with an oxide layer of 50% La and 50% Th", "family": "dipole layers between amorphous silica and largely crystalline hafnia", "design": {"dopant": "Th", "codopant": "La", "share": 50}, "added_cations_1e14_per_cm2": {"La": 3.63, "Th": 3.63}, "method": "Learned potentials made this structure. NEP89 quenched the two films, and PET-MAD relaxed them, and then, with every mass set to 25 u, melted the middle of the stack at 5000 K, held it at 3200 K for 4.5 ps, cooled it to 1400 K in 9 ps and then to 100 K, and relaxed it. r²SCAN at 500 eV (PAW, Γ point, dipole correction) then relaxed it for up to 12 steps, towards 0.12 eV/Å. Atoms tagged 0 stayed where the potentials put them, and those tagged 2 moved as one body. The undoped stacks' and crystalline oxides' values were calculated beforehand in the DFT code, with the same PAW files. A threshold shift is the vacuum step of a blank, which is the same stack with a layer of HfO₂, less this stack's.", "check_against_measurements": "This method missed its check: for six elements, differences between mean shifts were 0.32 V off, where 0.25 was allowed and predicting no change gives 0.44. That supports a large change's direction, and not its size. The other quantities are unchecked. No measured shift was compared for Th.", "limits": "There is no silicon channel, gate metal or fixed charge, and the layer was put at the interface by hand. The potentials have no explicit long-range electrostatics. PET-MAD's energies favour large dipoles more than r²SCAN's do, so it probably exaggerates differences between layers. The slab's free faces can set its gap. The melt's height is fixed by an assumed volume for each oxide, which the added thickness mostly repeats.", "note": "This is one small glass. Its step scatters from glass to glass by 0.6 to 1.2 V, depending on the layer, so only the mean of many is a prediction. A state's shares are as the DFT code divides it among the atoms, and another division would give other shares.", "zero_of_the_shifts": "The blank only adds HfO₂ to HfO₂, which should shift nothing, yet its vacuum step lies 0.26 ± 0.05 V from that of the stack with no layer, for an unknown cause. So the zero of these shifts is unsure by about that much, and those from the blank were mostly more negative than the measured ones.", "threshold_shift_of_all_cells_V": {"mean": -0.472, "standard_error": 0.069, "cells": 128, "mean_from_the_stack_with_no_layer": -0.207}, "r2SCAN": {"vacuum_step_hafnia_less_silica_eV": -1.88, "slab_gap_eV": 3.821, "highest_filled_state_shares": {"Si": 0.0, "O": 0.94, "Hf": 0.02, "La": 0.01, "Th": 0.03}, "lowest_empty_state_shares": {"Si": 0.0, "O": 0.39, "Hf": 0.61, "La": 0.0, "Th": 0.0}, "threshold_shift_V": -0.202, "largest_force_left_eV_per_angstrom": 0.095, "dopants": {"La": {"effective_coordination_number": 5.69, "oxygen_bond_angstrom": 2.451, "share_of_its_oxygens_on_Si": 0.61, "share_of_its_oxygens_on_Hf": 0.43}, "Th": {"effective_coordination_number": 5.4, "oxygen_bond_angstrom": 2.334, "share_of_its_oxygens_on_Si": 0.39, "share_of_its_oxygens_on_Hf": 0.44}}, "Si_O_Si_bridges": 40, "oxygens_on_one_Si": 16, "O_O_bonds": 0}, "structure_from_the_learned_potentials": {"cell_angstrom": [10.5, 10.5, 30.0], "elements": "Si Si Si O O Si O Si O O O O O Si O Si O Si O O O Si O O Si O O O O O Si Si Si O Si Si O Si O O O O Si O Si O O O O O Si Si O O O Si Si O O O Si O O Si O O O O O O O O Hf O O O Hf O O O O O O O O O O O Hf Hf O O O O Hf O Hf Hf Hf Hf Hf O O O O Hf O Hf O Hf Hf O O O O Hf O O Hf O Hf Hf Hf O O Hf Hf O Hf Hf O O O O Hf O O O O O O O O O O O O O La Th O La Th O La La O O O O Th O Th O O O", "tags": "1000001001111010101000100000111111001100000110100011111111101111011010001222122122122221111112211121212112121222112111222112211122122121112212211111111111111111111111", "positions_angstrom": [[4.711, 6.748, 12.121], [4.351, 6.326, 9.066], [2.448, 8.462, 8.217], [2.838, 4.144, 6.377], [7.627, 9.33, 5.519], [5.653, 1.527, 7.966], [4.847, 1.053, 9.343], [7.677, 0.293, 6.214], [6.146, 0.677, 6.647], [8.502, 5.14, 12.411], [6.874, 0.167, 10.954], [4.065, 6.423, 10.658], [5.065, 8.291, 12.466], [7.079, 5.138, 6.319], [9.13, 1.104, 9.916], [1.261, 4.443, 6.627], [1.316, 3.49, 10.697], [0.442, 7.311, 6.568], [3.885, 10.155, 11.299], [1.574, 8.473, 6.834], [0.241, 3.421, 5.826], [9.214, 2.897, 6.142], [6.104, 5.979, 12.41], [8.537, 1.519, 5.483], [8.112, 7.9, 6.149], [5.745, 7.101, 8.908], [7.882, 7.853, 7.77], [10.353, 6.924, 8.018], [9.382, 4.122, 10.057], [0.327, 7.848, 13.108], [0.247, 7.327, 9.578], [9.632, 8.358, 12.167], [7.555, 6.263, 13.118], [0.724, 5.968, 10.291], [7.291, 6.694, 8.759], [4.309, 4.074, 7.055], [8.882, 4.316, 17.25], [8.295, 3.02, 16.42], [3.362, 9.729, 8.565], [4.557, 2.524, 7.368], [8.149, 4.062, 5.758], [8.451, 0.153, 7.631], [8.473, 1.536, 8.5], [9.708, 8.057, 10.571], [3.504, 0.24, 9.85], [7.405, 5.312, 7.911], [1.452, 8.399, 9.483], [3.285, 7.091, 8.131], [7.002, 2.208, 8.57], [9.685, 7.836, 5.715], [4.192, 9.616, 12.823], [8.1, 4.736, 10.854], [7.885, 6.249, 10.178], [3.649, 6.218, 13.198], [6.82, 3.79, 10.853], [8.38, 0.563, 11.257], [1.67, 2.146, 11.498], [9.279, 9.993, 12.164], [2.183, 4.433, 14.537], [4.376, 4.826, 8.49], [2.89, 3.018, 14.09], [5.456, 6.106, 18.514], [2.946, 2.553, 12.484], [0.446, 4.452, 9.779], [0.984, 4.418, 8.246], [2.251, 1.193, 10.256], [6.783, 3.228, 15.879], [9.368, 2.627, 7.74], [0.515, 1.643, 12.485], [7.318, 6.586, 5.585], [1.026, 5.926, 5.989], [5.529, 4.662, 6.13], [1.402, 10.002, 20.41], [3.92, 6.406, 22.695], [6.407, 1.16, 24.454], [3.92, 9.905, 22.696], [6.393, 2.864, 20.395], [6.45, 6.406, 22.497], [1.202, 6.402, 22.518], [0.233, 6.259, 18.744], [6.406, 4.657, 24.451], [3.608, 1.152, 24.515], [5.231, 1.128, 20.865], [8.847, 8.154, 24.517], [1.162, 4.652, 24.474], [6.407, 8.162, 24.447], [9.176, 2.899, 22.702], [5.921, 9.331, 16.202], [6.615, 10.059, 20.294], [3.877, 4.682, 18.951], [5.745, 8.175, 20.716], [2.494, 4.541, 20.513], [8.325, 9.617, 19.314], [6.449, 9.913, 22.493], [2.459, 6.403, 24.098], [2.929, 9.182, 13.757], [1.446, 6.297, 20.389], [9.264, 4.86, 19.156], [10.294, 1.151, 22.997], [9.42, 1.038, 18.837], [7.7, 9.904, 24.082], [2.498, 2.798, 18.676], [1.204, 9.904, 22.516], [5.112, 2.867, 18.843], [3.65, 0.561, 17.036], [2.458, 2.902, 24.097], [7.624, 4.436, 20.174], [10.291, 4.651, 23.0], [7.746, 1.431, 20.134], [7.7, 6.404, 24.084], [2.459, 9.903, 24.098], [9.176, 9.902, 22.7], [0.404, 8.139, 20.744], [9.372, 8.144, 16.862], [6.451, 2.902, 22.494], [1.317, 2.869, 20.38], [2.969, 9.633, 19.247], [10.494, 4.759, 20.892], [7.699, 2.9, 24.083], [3.607, 8.153, 24.514], [5.038, 4.656, 22.978], [9.48, 1.316, 13.861], [6.436, 6.31, 20.25], [1.204, 2.897, 22.515], [3.922, 2.904, 22.698], [9.622, 8.132, 18.737], [3.881, 1.092, 19.039], [5.196, 4.698, 20.837], [5.037, 8.157, 22.976], [5.039, 1.155, 22.977], [4.138, 7.067, 15.774], [1.163, 8.155, 24.474], [8.846, 4.65, 24.515], [0.363, 1.455, 17.306], [10.292, 8.153, 23.0], [10.204, 10.243, 14.841], [0.004, 1.056, 20.774], [9.418, 2.793, 15.231], [1.163, 1.155, 24.474], [8.849, 1.15, 24.516], [10.19, 3.011, 19.136], [9.177, 6.403, 22.705], [3.606, 4.655, 24.512], [8.217, 7.75, 12.797], [0.291, 9.879, 18.694], [4.487, 2.978, 14.472], [5.474, 10.229, 18.726], [3.382, 4.669, 17.062], [5.791, 2.006, 11.749], [2.168, 7.178, 14.492], [2.066, 1.945, 15.037], [8.004, 8.75, 15.22], [4.184, 8.278, 17.654], [8.148, 1.705, 17.401], [1.231, 3.553, 16.68], [5.209, 5.072, 15.474], [2.535, 1.217, 20.628], [8.226, 1.806, 12.324], [5.007, 0.313, 13.546], [7.287, 6.303, 14.697], [5.694, 0.994, 15.675], [3.011, 6.689, 19.229], [1.454, 10.458, 16.176], [7.644, 0.579, 14.697], [8.249, 6.776, 19.475], [2.082, 8.338, 16.534]]}, "structure_after_r2SCAN": {"cell_angstrom": [10.5, 10.5, 30.0], "elements": "Si Si Si O O Si O Si O O O O O Si O Si O Si O O O Si O O Si O O O O O Si Si Si O Si Si O Si O O O O Si O Si O O O O O Si Si O O O Si Si O O O Si O O Si O O O O O O O O Hf O O O Hf O O O O O O O O O O O Hf Hf O O O O Hf O Hf Hf Hf Hf Hf O O O O Hf O Hf O Hf Hf O O O O Hf O O Hf O Hf Hf Hf O O Hf Hf O Hf Hf O O O O Hf O O O O O O O O O O O O O La Th O La Th O La La O O O O Th O Th O O O", "tags": "1000001001111010101000100000111111001100000110100011111111101111011010001222122122122221111112211121212112121222112111222112211122122121112212211111111111111111111111", "positions_angstrom": [[4.792, 6.752, 12.085], [4.351, 6.326, 9.066], [2.448, 8.462, 8.217], [2.838, 4.144, 6.377], [7.627, 9.33, 5.519], [5.653, 1.527, 7.966], [4.874, 1.034, 9.332], [7.677, 0.293, 6.214], [6.146, 0.677, 6.647], [8.598, 5.132, 12.338], [6.874, 0.163, 10.964], [4.112, 6.385, 10.657], [5.102, 8.308, 12.369], [7.079, 5.138, 6.319], [9.142, 1.097, 9.899], [1.261, 4.443, 6.627], [1.322, 3.514, 10.675], [0.442, 7.311, 6.568], [3.862, 10.222, 11.315], [1.574, 8.473, 6.834], [0.241, 3.421, 5.826], [9.214, 2.897, 6.142], [6.184, 6.01, 12.476], [8.537, 1.519, 5.483], [8.112, 7.9, 6.149], [5.745, 7.101, 8.908], [7.882, 7.853, 7.77], [10.353, 6.924, 8.018], [9.377, 4.097, 9.993], [0.369, 7.853, 13.03], [0.255, 7.327, 9.561], [9.698, 8.387, 12.082], [7.702, 6.279, 13.044], [0.687, 5.969, 10.298], [7.291, 6.694, 8.759], [4.309, 4.074, 7.055], [9.189, 4.351, 17.012], [8.568, 3.057, 16.212], [3.362, 9.729, 8.565], [4.557, 2.524, 7.368], [8.149, 4.062, 5.758], [8.451, 0.153, 7.631], [8.473, 1.536, 8.5], [9.706, 8.11, 10.488], [3.526, 0.245, 9.828], [7.405, 5.312, 7.911], [1.481, 8.374, 9.496], [3.285, 7.091, 8.131], [7.002, 2.208, 8.57], [9.685, 7.836, 5.715], [4.257, 9.629, 12.798], [8.124, 4.732, 10.803], [7.909, 6.258, 10.166], [3.722, 6.186, 13.122], [6.817, 3.833, 10.828], [8.376, 0.564, 11.233], [1.749, 2.149, 11.381], [9.33, 10.015, 12.123], [2.297, 4.415, 14.341], [4.376, 4.826, 8.49], [3.132, 3.085, 13.862], [5.878, 6.034, 18.184], [3.08, 2.576, 12.278], [0.435, 4.459, 9.762], [0.984, 4.418, 8.246], [2.261, 1.211, 10.121], [7.052, 3.219, 15.676], [9.368, 2.627, 7.74], [0.675, 1.585, 12.412], [7.318, 6.586, 5.585], [1.026, 5.926, 5.989], [5.529, 4.662, 6.13], [1.828, 9.974, 20.112], [4.377, 6.392, 22.376], [6.864, 1.146, 24.135], [4.377, 9.892, 22.378], [6.829, 2.845, 20.072], [6.907, 6.393, 22.178], [1.66, 6.388, 22.2], [0.683, 6.219, 18.439], [6.863, 4.644, 24.133], [4.065, 1.138, 24.196], [5.65, 1.122, 20.563], [9.304, 8.14, 24.199], [1.619, 4.639, 24.156], [6.864, 8.149, 24.128], [9.634, 2.885, 22.384], [6.25, 9.217, 16.023], [7.056, 10.068, 19.93], [4.288, 4.632, 18.647], [6.193, 8.173, 20.333], [2.916, 4.506, 20.195], [8.736, 9.611, 18.895], [6.906, 9.899, 22.174], [2.916, 6.389, 23.779], [2.991, 9.174, 13.727], [1.882, 6.269, 20.082], [9.672, 4.873, 18.882], [10.751, 1.137, 22.679], [9.835, 1.026, 18.53], [8.157, 9.89, 23.763], [2.898, 2.714, 18.395], [1.661, 9.89, 22.198], [5.521, 2.84, 18.534], [3.96, 0.423, 16.831], [2.916, 2.888, 23.779], [8.046, 4.43, 19.903], [10.748, 4.637, 22.681], [8.182, 1.398, 19.893], [8.157, 6.39, 23.766], [2.916, 9.89, 23.78], [9.633, 9.888, 22.382], [0.832, 8.109, 20.446], [9.862, 7.973, 16.57], [6.908, 2.888, 22.176], [1.721, 2.846, 20.071], [3.483, 9.588, 19.123], [10.928, 4.738, 20.593], [8.156, 2.886, 23.765], [4.064, 8.139, 24.195], [5.495, 4.642, 22.66], [9.632, 1.283, 13.729], [6.858, 6.287, 19.91], [1.661, 2.884, 22.197], [4.379, 2.891, 22.38], [10.088, 8.112, 18.432], [4.264, 1.081, 18.81], [5.622, 4.672, 20.527], [5.494, 8.143, 22.657], [5.496, 1.142, 22.659], [4.357, 7.038, 15.57], [1.62, 8.141, 24.156], [9.303, 4.636, 24.197], [0.682, 1.407, 16.989], [10.75, 8.14, 22.681], [10.421, 10.235, 14.703], [0.422, 1.051, 20.46], [9.682, 2.809, 15.029], [1.62, 1.141, 24.156], [9.306, 1.136, 24.198], [10.613, 3.023, 18.811], [9.634, 6.389, 22.387], [4.063, 4.641, 24.194], [8.273, 7.774, 12.679], [0.743, 9.857, 18.406], [4.753, 3.132, 14.07], [5.964, 10.391, 18.36], [3.699, 4.618, 16.799], [5.79, 2.058, 11.755], [2.289, 7.071, 14.456], [2.471, 1.966, 14.86], [8.353, 8.69, 15.082], [4.527, 8.239, 17.408], [8.46, 1.762, 17.22], [1.474, 3.518, 16.464], [5.521, 5.087, 15.218], [2.938, 1.204, 20.385], [8.289, 1.824, 12.281], [5.091, 0.284, 13.563], [7.584, 6.292, 14.638], [6.02, 0.908, 15.659], [3.457, 6.658, 18.965], [1.831, 10.436, 15.799], [7.871, 0.505, 14.615], [8.68, 6.776, 19.176], [2.363, 8.321, 16.394]]}, "run_times": ["melt and quench of 2 cells with the learned potential PET-MAD, 64 runs (166 atoms): 2,621 to 6,286 s each on 4 vCPUs (AMD EPYC, Intel Xeon).", "r²SCAN relaxation, 128 runs (166 atoms): 142 to 2,035 s each on 16 vCPUs (AMD EPYC, Intel Xeon).", "HSE06 single point, 4 runs (166 atoms): 445 to 639 s each on 16 vCPUs (AMD EPYC)."]}